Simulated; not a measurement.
{"formula": "C11H24BrNO2", "space_group": "P-1", "property": "electric field gradients and quadrupole couplings", "method": {"name": "r²SCAN+rVV10", "program": "dft", "known_error": "In our tests on 74 crystals, 83 quadrupole couplings of various elements lay typically 10% from the measured ones, and within 25% four times in five, though small ones can be far off."}, "notes": ["The gradients are for atoms at rest. Vzz is the tensor's principal value of largest size. A coupling is the size of eQVzz/h, for the isotope's tabulated quadrupole moment Q (Stone, IAEA, INDC(NDS)-0833, 2021). A site's number counts its element's sites in the structure's order.", "Our tests had no ²H, and no ¹⁴N in a molecule. Where water or a CH₃, NH₃ or NH₄ group turns, a measured coupling is an average, and can be far smaller.", "The remaining notes are on the crystal's structure and ground state.", "In a crystal of molecules, the gap in r²SCAN+rVV10 was typically 35 to 45% narrower than by G₀W₀ in our tests."], "caution": "Some of these results are doubtful; see the notes after them.", "structure": {"cell": {"a": 6.923, "b": 7.204, "c": 13.491, "alpha": 85.09, "beta": 86.07, "gamma": 79.95}, "sites": [["C", "2i", 0.0337, 0.2875, 0.3027], ["C", "2i", 0.0439, 0.2205, 0.4129], ["C", "2i", 0.0653, 0.2548, 0.0888], ["C", "2i", 0.0935, 0.8249, 0.7463], ["C", "2i", 0.2027, 0.916, 0.9026], ["C", "2i", 0.2049, 0.2359, 0.5741], ["C", "2i", 0.1947, 0.304, 0.4641], ["C", "2i", 0.263, 0.579, 0.8678], ["C", "2i", 0.3612, 0.3088, 0.6273], ["C", "2i", 0.3919, 0.9708, 0.8575], ["C", "2i", 0.4307, 0.7748, 0.4079], ["H", "2i", 0.0228, 0.5609, 0.7052], ["H", "2i", 0.0242, 0.9735, 0.745], ["H", "2i", 0.0369, 0.2809, 0.0099], ["H", "2i", 0.0601, 0.2764, 0.6119], ["H", "2i", 0.1009, 0.744, 0.5487], ["H", "2i", 0.0819, 0.0659, 0.4205], ["H", "2i", 0.0878, 0.0413, 0.8982], ["H", "2i", 0.1207, 0.3731, 0.1151], ["H", "2i", 0.1675, 0.1235, 0.1029], ["H", "2i", 0.1598, 0.4588, 0.4564], ["H", "2i", 0.1824, 0.266, 0.2683], ["H", "2i", 0.1927, 0.4708, 0.8408], ["H", "2i", 0.2399, 0.8148, 0.7098], ["H", "2i", 0.2224, 0.868, 0.9812], ["H", "2i", 0.2358, 0.0807, 0.5804], ["H", "2i", 0.2864, 0.5484, 0.9471], ["H", "2i", 0.3385, 0.2661, 0.425], ["H", "2i", 0.3418, 0.2746, 0.7076], ["H", "2i", 0.3398, 0.4637, 0.6165], ["H", "2i", 0.3216, 0.7263, 0.3663], ["H", "2i", 0.4012, 0.5896, 0.8262], ["H", "2i", 0.4027, 0.7364, 0.4871], ["H", "2i", 0.4087, 0.9291, 0.397], ["H", "2i", 0.5455, 0.166, 0.8719], ["O", "2i", 0.4199, 0.1238, 0.8993], ["O", "2i", 0.5015, 0.8905, 0.795], ["N", "2i", 0.1265, 0.7643, 0.8556], ["Br", "2i", 0.2032, 0.7035, 0.1605]], "relaxed_in": "r²SCAN+rVV10", "starting_structure": "a measured one from the Crystallography Open Database"}, "values": {"sites": {"C1": {"Vzz_1e21_V_per_m2": 1.06, "asymmetry": 0.74}, "C2": {"Vzz_1e21_V_per_m2": 0.57, "asymmetry": 0.8}, "C3": {"Vzz_1e21_V_per_m2": 4.32, "asymmetry": 0.11}, "C4": {"Vzz_1e21_V_per_m2": 4.41, "asymmetry": 0.1}, "C5": {"Vzz_1e21_V_per_m2": 3.72, "asymmetry": 0.35}, "C6": {"Vzz_1e21_V_per_m2": -0.35, "asymmetry": 0.22}, "C7": {"Vzz_1e21_V_per_m2": -0.43, "asymmetry": 0.67}, "C8": {"Vzz_1e21_V_per_m2": 4.25, "asymmetry": 0.11}, "C9": {"Vzz_1e21_V_per_m2": -0.32, "asymmetry": 0.43}, "C10": {"Vzz_1e21_V_per_m2": 3.5, "asymmetry": 0.82}, "C11": {"Vzz_1e21_V_per_m2": 0.51, "asymmetry": 0.68}, "H1": {"Vzz_1e21_V_per_m2": 2.73, "asymmetry": 0.05, "isotope": "2H", "quadrupole_coupling_size_MHz": 0.188, "highest_NQR_line_MHz": 0.144}, "H2": {"Vzz_1e21_V_per_m2": 2.55, "asymmetry": 0.1, "isotope": "2H", "quadrupole_coupling_size_MHz": 0.176, "highest_NQR_line_MHz": 0.136}, "H3": {"Vzz_1e21_V_per_m2": 2.65, "asymmetry": 0.08, "isotope": "2H", "quadrupole_coupling_size_MHz": 0.183, "highest_NQR_line_MHz": 0.141}, "H4": {"Vzz_1e21_V_per_m2": 2.69, "asymmetry": 0.02, "isotope": "2H", "quadrupole_coupling_size_MHz": 0.186, "highest_NQR_line_MHz": 0.14}, "H5": {"Vzz_1e21_V_per_m2": 2.72, "asymmetry": 0.03, "isotope": "2H", "quadrupole_coupling_size_MHz": 0.188, "highest_NQR_line_MHz": 0.142}, "H6": {"Vzz_1e21_V_per_m2": 2.69, "asymmetry": 0.03, "isotope": "2H", "quadrupole_coupling_size_MHz": 0.186, "highest_NQR_line_MHz": 0.141}, "H7": {"Vzz_1e21_V_per_m2": 2.45, "asymmetry": 0.1, "isotope": "2H", "quadrupole_coupling_size_MHz": 0.169, "highest_NQR_line_MHz": 0.131}, "H8": {"Vzz_1e21_V_per_m2": 2.6, "asymmetry": 0.09, "isotope": "2H", "quadrupole_coupling_size_MHz": 0.179, "highest_NQR_line_MHz": 0.139}, "H9": {"Vzz_1e21_V_per_m2": 2.7, "asymmetry": 0.09, "isotope": "2H", "quadrupole_coupling_size_MHz": 0.187, "highest_NQR_line_MHz": 0.144}, "H10": {"Vzz_1e21_V_per_m2": 2.73, "asymmetry": 0.03, "isotope": "2H", "quadrupole_coupling_size_MHz": 0.188, "highest_NQR_line_MHz": 0.143}, "H11": {"Vzz_1e21_V_per_m2": 2.67, "asymmetry": 0.05, "isotope": "2H", "quadrupole_coupling_size_MHz": 0.185, "highest_NQR_line_MHz": 0.141}, "H12": {"Vzz_1e21_V_per_m2": 2.73, "asymmetry": 0.08, "isotope": "2H", "quadrupole_coupling_size_MHz": 0.188, "highest_NQR_line_MHz": 0.145}, "H13": {"Vzz_1e21_V_per_m2": 2.66, "asymmetry": 0.08, "isotope": "2H", "quadrupole_coupling_size_MHz": 0.184, "highest_NQR_line_MHz": 0.142}, "H14": {"Vzz_1e21_V_per_m2": 2.43, "asymmetry": 0.1, "isotope": "2H", "quadrupole_coupling_size_MHz": 0.168, "highest_NQR_line_MHz": 0.13}, "H15": {"Vzz_1e21_V_per_m2": 2.72, "asymmetry": 0.02, "isotope": "2H", "quadrupole_coupling_size_MHz": 0.188, "highest_NQR_line_MHz": 0.142}, "H16": {"Vzz_1e21_V_per_m2": 2.68, "asymmetry": 0.08, "isotope": "2H", "quadrupole_coupling_size_MHz": 0.185, "highest_NQR_line_MHz": 0.143}, "H17": {"Vzz_1e21_V_per_m2": 2.73, "asymmetry": 0.03, "isotope": "2H", "quadrupole_coupling_size_MHz": 0.189, "highest_NQR_line_MHz": 0.143}, "H18": {"Vzz_1e21_V_per_m2": 2.78, "asymmetry": 0.01, "isotope": "2H", "quadrupole_coupling_size_MHz": 0.192, "highest_NQR_line_MHz": 0.144}, "H19": {"Vzz_1e21_V_per_m2": 2.74, "asymmetry": 0.01, "isotope": "2H", "quadrupole_coupling_size_MHz": 0.189, "highest_NQR_line_MHz": 0.142}, "H20": {"Vzz_1e21_V_per_m2": 2.77, "asymmetry": 0.02, "isotope": "2H", "quadrupole_coupling_size_MHz": 0.192, "highest_NQR_line_MHz": 0.145}, "H21": {"Vzz_1e21_V_per_m2": 2.69, "asymmetry": 0.06, "isotope": "2H", "quadrupole_coupling_size_MHz": 0.186, "highest_NQR_line_MHz": 0.142}, "H22": {"Vzz_1e21_V_per_m2": 2.84, "asymmetry": 0.03, "isotope": "2H", "quadrupole_coupling_size_MHz": 0.196, "highest_NQR_line_MHz": 0.149}, "H23": {"Vzz_1e21_V_per_m2": 2.8, "asymmetry": 0.04, "isotope": "2H", "quadrupole_coupling_size_MHz": 0.193, "highest_NQR_line_MHz": 0.147}, "H24": {"Vzz_1e21_V_per_m2": 2.67, "asymmetry": 0.11, "isotope": "2H", "quadrupole_coupling_size_MHz": 0.184, "highest_NQR_line_MHz": 0.143}, "O1": {"Vzz_1e21_V_per_m2": 12.9, "asymmetry": 0.32, "isotope": "17O", "quadrupole_coupling_size_MHz": 7.98, "highest_NQR_line_MHz": 2.35}, "O2": {"Vzz_1e21_V_per_m2": -14.8, "asymmetry": 0.01, "isotope": "17O", "quadrupole_coupling_size_MHz": 9.17, "highest_NQR_line_MHz": 2.75}, "N": {"Vzz_1e21_V_per_m2": 0.68, "asymmetry": 0.46, "isotope": "14N", "quadrupole_coupling_size_MHz": 0.336, "highest_NQR_line_MHz": 0.29}, "Br": {"Vzz_1e21_V_per_m2": 6.4, "asymmetry": 0.19, "Vzz_axis": "towards a neighbouring H", "isotope": "79Br", "quadrupole_coupling_size_MHz": 47.8, "highest_NQR_line_MHz": 24.0}}}, "ground_state": {"method": "r²SCAN+rVV10", "program": "dft", "energy_above_hull_meV_per_atom": 102, "magnetic_order": "none"}, "notes_on_the_results": {"notes": ["By Löwdin's projections, Br's p orbital along the axis of Vzz holds 1.84 electrons, and the two across it 1.92 each on average. These counts move charge from anions to cations, so they compare only between sites with like neighbours, and to about 0.03 electron. In our tests an imbalance of under 0.2 electron followed the gradient poorly.", "Where the asymmetry is near 1, Vzz's sign and axis say little.", "The remaining notes are on the crystal's structure and ground state.", "Its volume ends 8% smaller than in the measured structure from which it began. The calculation leaves out thermal and zero-point expansion."]}, "run_times": {"this_property": ["r²SCAN+rVV10 single point with electric field gradients (78 atoms, 64 k-points): 34 s on 16 vCPUs (Intel Xeon).", "r²SCAN+rVV10 single point (78 atoms, 64 k-points): 57 s on 16 vCPUs (Intel Xeon).", "Together these used 24 vCPU-minutes."]}}